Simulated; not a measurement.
{"molecule": "GaCl2(dmae)", "what": "The cross section and rate for the ionisation of dichloro(2-dimethylaminoethoxo)gallium by electrons, with its polarisability, in the gas", "formula": "C4H10Cl2GaNO", "ligands": {"dmae": "2-dimethylaminoethoxo"}, "about": "Each species is calculated as one molecule in vacuum, in its lowest form found. Molecules are chosen to fill series, and some have never been made.", "series": ["The ions of MCl2(dmae), in the gas", "The ions of GaCl2X, in the gas"], "method": {"structure": "The lowest form found of the neutral, a singlet, from starts that the learned potential OrbMol-v2 proposed. It was relaxed in ωB97X-D3(BJ), in PySCF.", "cross_section": "The binary-encounter-Bethe (BEB) model of Kim and Rudd (Phys. Rev. A 50, 3954), a formula with no fitted constant, on the binding and kinetic energies of Hartree–Fock orbitals from PySCF 2.15.1. Those are in def2-TZVP. The level with the largest share (84%) of the orbital that ωB97X-D3(BJ)'s ion lacks is moved to ωB97M-V's vertical ionisation energy, as is any that lies above that, and the others keep Hartree–Fock's energies, which are often too deep. The rates depend strongly on those levels, so they're rougher than the peak. It's the total over all the ions that a collision gives, but leaves out excitation followed by autoionisation. Orbitals of like energies are listed together. Atoms beyond Ne have that basis uncontracted, and SBKJC core potentials, after Huo and Kim (Chem. Phys. Lett. 319, 576). Ionisation from those cores is left out.", "on_G₀W₀'s_levels": "The same sum, on ωB97X-D3(BJ)'s orbitals in that basis, with their binding energies from PySCF's G₀W₀ (density-fitted, by analytic continuation), and with no level moved. Each estimates a band of the photoelectron spectrum, without spin–orbit coupling, though beyond about 20 eV a real band often breaks up into satellites. Levels that DFT puts deeper than 40 eV only keep DFT's energies, and are marked so. A level's make-up is Löwdin's, in the free atoms' orbitals.", "dipole_and_polarisability": "ωB97M-V without its VV10 term, in PySCF, with all electrons in x2c-TZVPPall and diffuse functions. The polarisability is the electronic part alone, from the dipole in small static fields."}, "checks_against_measurements": ["On 13 measured peak cross sections of main-group molecules (etchants, CO2 and halides of Si, Ga, Ge and Sn), BEB on Hartree–Fock's levels is off by a mean of 1.54 Å² (20.6%), and it misses the limits that were set beforehand (20% in values, 50% in their differences, and 85% of those with the right sign). Its mean signed error is -9.8%, and its largest is 3.71 Å². Its differences between related molecules are 38% off, and 10 of the 11 that are clearly not zero have the right sign. On those 13, BEB on G₀W₀'s levels is off by 22.7%, and misses the limits too. On 7 more (alcohols, oxides of nitrogen and C2H2), which are too few to judge, the two are off by 12.5% and 20.6%, or 16.1% and 19.5% with a rough value for SiMe4.", "The rates, and the cross sections away from the peak, aren't checked.", "On 240 measured photoelectron bands up to 20 eV, of 50 small closed-shell molecules with no metal (matched in order), G₀W₀ is off by a mean of 0.24 eV (1.6%) and at most 1.0 eV, which passes the limit of 3% that was set beforehand. On 58 measured first bands of closed shells, many with heavy atoms, G₀W₀ is off by a mean of 0.15 eV (1.3%) and at most 0.5 eV, which passes the limit of 3% that was set beforehand. Radicals' aren't checked.", "On 16 measured polarisabilities (of hydrides, halides, three metallocenes and OsO4), ωB97M-V is off by a mean of 0.31 Å³ (3.6%), which passes the limit of 6% that was set beforehand, as do its trends. It had no case like this one, so this counts as unchecked."], "vertical_ionisation_energy_eV": {"ωB97M-V": 9.73, "PBE0-D3(BJ)": 9.48, "r²SCAN-D4": 9.22, "B2GP-PLYP-D3(BJ)": 9.82}, "Hartree–Fock_orbitals_[binding_eV,kinetic_eV,electrons]": [[11.5, 46.9, 2, "moved to the ionisation energy"], [11.9, 28.5, 4], [11.9, 41.8, 2], [12.1, 31.2, 2], [12.6, 39.4, 2], [13.0, 34.3, 2], [13.3, 28.0, 2], [14.8, 36.0, 4], [15.0, 41.2, 2], [15.4, 30.8, 2], [16.2, 29.0, 2], [16.5, 36.2, 4], [17.4, 33.7, 2], [18.4, 34.7, 2], [19.1, 30.3, 2], [19.8, 30.3, 2], [22.5, 41.8, 2], [24.7, 40.8, 2], [27.3, 37.7, 2], [28.0, 44.6, 2], [28.3, 31.7, 2], [28.8, 26.5, 2], [32.7, 336.8, 10], [35.3, 74.4, 2], [36.3, 72.9, 2], [123.8, 166.6, 6], [179.7, 88.5, 2], [307.3, 436.0, 8], [425.8, 601.9, 2], [558.5, 794.5, 2]], "BEB_cross_section_Å²": {"10 eV": 0.0291, "12 eV": 0.292, "15 eV": 2.11, "20 eV": 6.46, "30 eV": 13.4, "50 eV": 19.6, "70 eV": 21.3, "100 eV": 21.1, "200 eV": 17.2, "500 eV": 10.4, "1000 eV": 6.42}, "its_peak": {"eV": 80, "Å²": 21.4}, "BEB_rate_coefficient_for_Maxwellian_electrons_m³_per_s": {"kT = 2 eV": {"value": 3.2e-16, "with_the_methods'_highest_and_lowest_ionisation_energies": [3.1e-16, 3.6e-16]}, "kT = 3 eV": {"value": 3.1e-15, "with_the_methods'_highest_and_lowest_ionisation_energies": [3e-15, 3.3e-15]}, "kT = 5 eV": {"value": 2.3e-14, "with_the_methods'_highest_and_lowest_ionisation_energies": [2.3e-14, 2.4e-14]}, "kT = 10 eV": {"value": 1.3e-13, "with_the_methods'_highest_and_lowest_ionisation_energies": [1.3e-13, 1.3e-13]}}, "on_G₀W₀'s_levels": {"G₀W₀_levels_[binding_eV,kinetic_eV,electrons,make-up]": [[10.1, 56.8, 2, "68% O 2p"], [10.7, 55.5, 2, "51% O 2p, 27% Cl 3p"], [11.1, 26.9, 4, "96% Cl 3p"], [11.2, 33.9, 2, "73% Cl 3p"], [11.6, 32.6, 2, "69% Cl 3p"], [12.0, 34.5, 2, "36% Cl 3p, 24% N 2p"], [12.4, 28.6, 2, "79% Cl 3p"], [13.8, 39.1, 6, "37% C 2p"], [14.5, 31.4, 2, "56% C 2p, 37% H 1s"], [15.3, 29.6, 2, "57% C 2p, 34% H 1s"], [15.4, 34.4, 4, "45% C 2p, 22% H 1s"], [16.1, 34.3, 2, "50% C 2p, 21% H 1s"], [17.1, 36.5, 2, "45% C 2p"], [17.7, 31.3, 2, "52% C 2p, 22% H 1s"], [18.0, 31.0, 2, "40% C 2p, 26% N 2p"], [20.2, 45.7, 2, "29% H 1s, 24% C 2p"], [22.0, 43.9, 2, "31% C 2s, 28% H 1s"], [24.1, 54.7, 2, "38% C 2s, 24% H 1s"], [24.2, 85.7, 4, "31% Cl 3s, 22% C 2s"], [24.5, 98.3, 2, "50% Cl 3s, 22% Ga 3d"], [26.5, 336.6, 6, "94% Ga 3d"], [26.6, 255.9, 4, "74% Ga 3d, 22% Cl 3s"], [30.0, 69.8, 2, "36% O 2s, 20% N 2s"], [30.8, 54.8, 2, "24% N 2s, 23% O 2s"], [105.7, 165.5, 6, "100% Ga 3p", "DFT's"], [156.6, 87.8, 2, "99% Ga 3s", "DFT's"], [281.2, 435.5, 8, "99% C 1s", "DFT's"], [394.6, 601.4, 2, "100% N 1s", "DFT's"], [522.2, 793.9, 2, "100% O 1s", "DFT's"]], "BEB_cross_section_Å²": {"12 eV": 0.59, "15 eV": 3.03, "20 eV": 8.19, "30 eV": 15.8, "50 eV": 22.4, "70 eV": 23.9, "100 eV": 23.5, "200 eV": 19.1, "500 eV": 11.5, "1000 eV": 7.12}, "its_peak": {"eV": 78, "Å²": 24.0}, "BEB_rate_coefficient_for_Maxwellian_electrons_m³_per_s": {"kT = 2 eV": 4.4e-16, "kT = 3 eV": 4.1e-15, "kT = 5 eV": 2.9e-14, "kT = 10 eV": 1.6e-13}, "agreement": "Its first level, at 10.09 eV, is 4% above ωB97M-V's vertical ionisation energy. Its peak is 12% above that on Hartree–Fock's levels, and its rate at kT = 3 eV is 34% above theirs."}, "in_ωB97M-V": {"dipole_moment_D": 6.84, "mean_polarisability_Å³": 16.6}, "atoms_in_ωB97X-D3(BJ)_Å": "Ga 0.000 0.000 0.000; Cl 0.237 0.797 -1.992; Cl -1.164 1.236 1.321; O -0.154 -1.807 0.128; C 1.043 -2.428 0.514; C 2.243 -1.499 0.290; N 1.909 -0.134 0.776; C 1.851 -0.083 2.251; C 2.853 0.875 0.264; H 1.209 -3.346 -0.079; H 0.999 -2.741 1.576; H 2.439 -1.409 -0.789; H 3.158 -1.869 0.786; H 2.834 -0.344 2.678; H 1.564 0.928 2.566; H 1.091 -0.783 2.622; H 2.861 0.846 -0.832; H 3.867 0.682 0.652; H 2.523 1.872 0.586", "run_times": ["ωB97X-D3(BJ) relaxations of a neutral species, with its vibrations, and its single points in four functionals and with spin–orbit coupling, and its ions at that structure, its Hartree–Fock orbitals and its dipole in small fields, in PySCF (19 atoms): 1,185 s on 8 vCPUs (Intel Xeon).", "ωB97X-D3(BJ) single points of a neutral and its cation, with the neutral's Hartree–Fock orbitals and G0W0 levels, in PySCF (19 atoms): 364 s on 8 vCPUs (Intel Xeon)."]}